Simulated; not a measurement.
{"formula": "Ca2B6O11", "space_group": "P2_1/c", "property": "point defect", "of": {"defect": "Si on B's site", "site": ["B", "4e", 0.0092, 0.2495, 0.9881]}, "method": {"name": "DD-RSH-CAM supercell at one k-point, with the atoms held where r²SCAN left them after a search in PBEsol, and corrected for its size", "program": "VASP 6.6.1, with our DFT code for the band gap and the permittivities, and pydefect 0.10.1 for the correction", "known_error": "Seventeen donors' levels were 0.19 eV from measured ones on average, but the six deeper than 0.1 eV were 0.4 off and the worst 1.7."}, "notes": ["Only the nearest neighbours are listed, so longer bonds may be left out.", "In our tests on nine oxides of Zn, Cd or main-group metals, DD-RSH-CAM's gap was always wider than the measured one, by 0.7 eV on average. So this gap may be too wide, and levels may lie nearer one edge or both than is given.", "The remaining notes are on the crystal's structure and ground state.", "The gap in r²SCAN is typically 20 to 30% too narrow, by our tests."], "caution": "Some of these results are doubtful; see the notes after them.", "structure": {"cell": {"a": 8.568, "b": 10.724, "c": 8.631, "beta": 111.31}, "sites": [["Ca", "4e", 0.0251, 0.0085, 0.2814], ["Ca", "4e", 0.4157, 0.1615, 0.6406], ["B", "4e", 0.0092, 0.2495, 0.9881], ["B", "4e", 0.196, 0.237, 0.3073], ["B", "4e", 0.24, 0.6157, 0.6212], ["B", "4e", 0.2852, 0.6554, 0.1006], ["B", "4e", 0.287, 0.0635, 0.9599], ["B", "4e", 0.4163, 0.08, 0.267], ["O", "4e", 0.0709, 0.1988, 0.1543], ["O", "4e", 0.0803, 0.6527, 0.6261], ["O", "4e", 0.1142, 0.6351, 0.0287], ["O", "4e", 0.1437, 0.195, 0.4448], ["O", "4e", 0.2199, 0.5506, 0.463], ["O", "4e", 0.2239, 0.1241, 0.8075], ["O", "4e", 0.326, 0.5352, 0.7647], ["O", "4e", 0.3458, 0.7264, 0.6376], ["O", "4e", 0.362, 0.1803, 0.3462], ["O", "4e", 0.3983, 0.5582, 0.1378], ["O", "4e", 0.3997, 0.1189, 0.0959]], "relaxed_in": "r²SCAN", "starting_structure": "a calculated one from the Materials Project"}, "values": {"host_band_gap_eV": 9.96, "stable_charges": [1, -1], "transition_levels": [{"charges": "+1/-1", "above_valence_band_eV": 7.05, "below_conduction_band_eV": 2.9}]}, "ground_state": {"method": "r²SCAN", "program": "our DFT code", "energy_above_hull_meV_per_atom": 0, "magnetic_order": "none"}, "notes_on_the_results": {"notes": ["Charges from +1 to −1 were calculated, in a supercell of 76 atoms whose images lie 8.6 Å apart. There, at one mean-value k-point, away from Γ, VASP relaxed 14 defect structures with PBEsol, and then, with r²SCAN, the best at each charge that the defect held. A relaxation stops, often at its first step in the second functional, once it is predicted to gain under 4 meV more in the first or 8 meV in the second, and that gain is counted. One that runs out of steps may have up to 50 meV left. The size correction (after Kumagai and Oba) uses a static permittivity of 6.6 to 7.3 by axis. Of three sites it is on the one that is lowest at a charge of +1, by 0.34 and 2.08 eV in PBEsol. Its other charges were started only there, and on another site its levels may differ. Of the six sites that B has, only three were calculated.", "VASP then ran DD-RSH-CAM on three of the defect's structures and on the perfect cell, with the atoms held. Those are the states that were stable in r²SCAN or might become so, and the hybrid hasn't tested any other charge. The valence-band top is the perfect cell's highest level, moved by r²SCAN's step from its k-point to the true top, and the gap of 10.0 eV is DD-RSH-CAM's by our DFT code. DD-RSH-CAM's share of exact exchange falls from 100% at short range to 36% at long range, which is the inverse of the crystal's electronic permittivity, and is half way between at 0.3 Å.", "As the Fermi level rises through the gap, the defect's charge goes from +1 to −1. (+1/−1) lies 7.05 eV above the valence-band top and 2.90 eV below the conduction-band bottom. It takes more than one electron at once (negative U), and there the charge 0 lies 0.68 eV higher.", "Counting from the valence-band top, the study from r²SCAN's energies, in HSE06's gap of 7.5 eV, has (+1/−1) at 5.17 eV. That puts (+1/−1) 2.35 eV below HSE06's conduction-band bottom.", "At a charge of +1, it has 4 O at 1.59 to 1.66 Å, where B had 4 O at 1.44 to 1.60 Å. At a charge of −1, it has 3 O at 1.61 to 1.66 Å, where B had 4 O at 1.44 to 1.60 Å (of which 1 O is now 3.00 Å away), and lies 1.0 Å off the site.", "At a charge of −1, DD-RSH-CAM leaves a force of 0.7 eV/Å, net of any in the perfect cell, on an atom, so that state might gain up to some tenths of an eV by relaxing."]}, "run_times": {"this_property": ["Our DFT code, r²SCAN DFPT permittivity and Born charges with their ground state (76 atoms, 16 k-points, further k-points of its own for the field's response): 58 s on 16 vCPUs (AMD EPYC).", "Our DFT code, RPA@r²SCAN dielectric matrix at one q-point with its ground state (76 atoms, 1 k-point, 3,082 empty bands, 100 eV screening cutoff): 6.0 min on 16 vCPUs (Intel Xeon).", "Our DFT code, DD-RSH-CAM single point (76 atoms, 8 k-points): 6.1 min on 32 vCPUs (Intel Xeon).", "Our DFT code, r²SCAN single point (76 atoms, 16 k-points): 23 s on 16 vCPUs (Intel Xeon).", "Our DFT code, HSE06 single point (76 atoms, 8 k-points): 2.4 min on 32 vCPUs (Intel Xeon).", "Our DFT code, r²SCAN single point with band energies (76 atoms, 36 k-points, bands at 4 k-points): 23 s on 16 vCPUs (Intel Xeon).", "Our DFT code, r²SCAN DFPT Γ-point phonons, permittivity and Born charges with their ground state (76 atoms, 16 k-points, further k-points of its own for the field's response): 12 min on 16 vCPUs (Intel Xeon).", "pydefect, finite-size charge corrections, 15 runs: 1 to 3 s each on 4 vCPUs, summing to 31 s.", "Its runs, timed or not, include those on the perfect crystal, and the semilocal search for the defect's structures."]}}